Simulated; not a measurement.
{"formula": "ZnAl2S4", "space_group": "Fd-3m", "property": "surface energy and band edges", "of": {"face": "(1 1 1)", "termination": "half a plane of Al, with S at 1.28 Å beneath it as cut"}, "method": {"name": "r²SCAN on a slab, with HSE06 for the band edges that are marked so", "program": "dft", "known_error": "In our tests on ten faces, ionisation energies were on average 0.4 eV off in HSE06 and 0.8 in r²SCAN, and up to 1.1 and 1.7 too low (MgO), and seven faces' affinities 0.3 and 0.4 eV off on average, and up to 0.9 and 1.2; the surface energy is untested."}, "notes": ["The band edges are the crystal's own, and leave out the face's states in the gap.", "The cut leaves half of one plane on each side, and a face that ends in a whole plane can have very different values.", "The cut breaks 20.7 Al–S (2.41 Å) bonds per nm², for the two new faces together.", "The slab is bare and stoichiometric. A learned potential (PET-OMat) chose its cut and starting positions, from which r²SCAN relaxed it, with its middle held. A reconstruction may have been missed.", "The remaining notes are on the crystal's structure and ground state.", "The gap in r²SCAN is typically 20 to 30% too narrow, by our tests."], "caution": "Some of these results are doubtful; see the notes after them.", "structure": {"origin_choice": 2, "cell": {"a": 10.017}, "sites": [["Zn", "8a", 0.125, 0.125, 0.125], ["Al", "16d", 0.5, 0.5, 0.5], ["S", "32e", 0.2593, 0.2593, 0.2593]], "relaxed_in": "r²SCAN", "starting_structure": "a measured one from the Crystallography Open Database", "slab": {"atoms": 84, "thickness_A": 17.4, "surface_cell": {"a": 7.08, "b": 12.27, "gamma": 90.0}}}, "values": {"surface_energy_J_per_m2": 0.72, "ionisation_energy_eV": 7.52, "electron_affinity_eV": 4.6, "ionisation_energy_hse06_eV": 7.91, "electron_affinity_hse06_eV": 4.47, "gap_at_face_eV": 1.31, "filled_surface_states_above_valence_top_eV": 1.61, "tensile_surface_stress_averaged_over_directions_N_per_m": -3.7, "outer_atoms_move_out_from_slab_middle_A": {"Al": -2.01}}, "ground_state": {"method": "r²SCAN", "program": "dft", "energy_above_hull_meV_per_atom": 0, "magnetic_order": "none"}, "notes_on_the_results": {"notes": ["Relaxing forms new Al–S bonds of 2.22 Å in place of severed ones.", "It moves Al atoms by up to 2.1 Å, so the values are of a face that has rearranged, and may no longer end as it was cut."]}, "run_times": {"this_property": ["The learned potential PET-OMat, first guess at the structure, which DFT may not use (14 atoms): 8 s on 4 vCPUs (AMD EPYC).", "The learned potential PET-OMat, screening and relaxations of candidate slabs, 4 runs (at most 128 atoms): from 78 s (1 face) to 5.7 min (8 faces) on 16 vCPUs, summing to 12 min.", "r²SCAN single point, 14 runs: from 18 s (84 atoms, 2 k-points, cell with vacuum) to 3.2 min (84 atoms, 40 k-points, cell with vacuum) on 16 vCPUs (AMD EPYC), summing to 16 min.", "r²SCAN single point, 8 runs: from 6 s (14 atoms, 48 k-points) to 2.0 min (14 atoms, 880 k-points) on 4 vCPUs, summing to 6.0 min.", "r²SCAN single point (84 atoms, 6 k-points, cell with vacuum): 4 s on one H100 GPU.", "r²SCAN relaxation in a fixed cell (84 atoms, 6 k-points, cell with vacuum, 6 steps): 5 s on one H100 GPU.", "r²SCAN relaxation in a fixed cell, 5 runs (cell with vacuum): from 31 s (56 atoms, 6 k-points, 5 steps) to 2.5 min (168 atoms, 4 k-points, 6 steps) on 16 vCPUs (AMD EPYC), summing to 7.3 min.", "r²SCAN single point with band energies, 3 runs (bands at 14 k-points, cell with vacuum): from 90 s (84 atoms, 6 k-points) to 3.9 min (168 atoms, 4 k-points) on 16 vCPUs (AMD EPYC), summing to 7.8 min.", "r²SCAN single point with band energies, 2 runs (14 atoms, bands at 1 k-point): 8 s (3×3×3 k-mesh) and 9 s (4×4×4 k-mesh) on 4 vCPUs (AMD EPYC).", "HSE06 single point with band energies (14 atoms, 4×4×4 k-mesh, bands at 1 k-point): 24 s on 16 vCPUs (Intel Xeon).", "HSE06 single point, 3 runs (cell with vacuum): from 5.8 min (56 atoms, 2 k-points) to 9.6 min (84 atoms, 2 k-points) on 16 vCPUs (AMD EPYC), summing to 21 min.", "Together these used 18 vCPU-hours and 9 s of an H100.", "These runs were for 5 cuts of its faces together."]}}